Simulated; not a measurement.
{"formula": "C11H10Cl2N2", "space_group": "Cc", "property": "spin–orbit splittings at the band edges", "method": {"name": "r²SCAN with spin–orbit coupling", "program": "dft", "known_error": "In our tests on 11 semiconductors with no atom heavier than tellurium, r²SCAN's split-off energies were typically 5% under the measured ones (in Carrier and Wei, arXiv:cond-mat/0403409), while its gaps are usually too narrow, and its spin splittings have had only one test against measurement (Sakano et al., arXiv:1205.3005)."}, "notes": ["The bands, and so the gap, were made self-consistent with spin–orbit coupling, with no atom moved.", "Coordinates of k are in the reciprocal axes of the conventional cell.", "The remaining notes are on the crystal's structure and ground state.", "In a crystal of molecules, the gap in r²SCAN+rVV10 was typically 35 to 45% narrower than by G₀W₀ in our tests."], "structure": {"cell": {"a": 4.568, "b": 17.454, "c": 13.205, "beta": 100.6}, "sites": [["C", "4a", 0, 0.0024, 0], ["C", "4a", 0.0147, 0.0206, 0.8959], ["C", "4a", 0.0791, 0.3638, 0.1388], ["C", "4a", 0.1492, 0.4037, 0.9323], ["C", "4a", 0.1814, 0.0434, 0.0798], ["C", "4a", 0.1913, 0.2831, 0.1275], ["C", "4a", 0.1792, 0.4277, 0.834], ["C", "4a", 0.2058, 0.0797, 0.8756], ["C", "4a", 0.3034, 0.4418, 0.0187], ["C", "4a", 0.3682, 0.1005, 0.0585], ["C", "4a", 0.3749, 0.1186, 0.9556], ["H", "4a", 0.0209, 0.2414, 0.1363], ["H", "4a", -0.0031, 0.3573, 0.9386], ["H", "4a", 0.0486, 0.3723, 0.2179], ["H", "4a", 0.0487, 0.3982, 0.7687], ["H", "4a", 0.1772, 0.0298, 0.1597], ["H", "4a", 0.2101, 0.0941, 0.7963], ["H", "4a", 0.2642, 0.274, 0.0544], ["H", "4a", 0.3342, 0.4627, 0.1741], ["H", "4a", 0.3586, 0.1314, 0.5892], ["H", "4a", 0.5103, 0.1317, 0.1192], ["N", "4a", 0.2779, 0.4233, 0.1163], ["N", "4a", 0.3517, 0.4841, 0.8129], ["Cl", "4a", 0.103, 0.3068, 0.4297], ["Cl", "4a", 0.51, 0.2618, 0.2263]], "relaxed_in": "r²SCAN+rVV10", "starting_structure": "a measured one from the Crystallography Open Database"}, "values": {"r²SCAN_gap_without_the_coupling_eV": 3.06, "r²SCAN_gap_with_the_coupling_eV": 3.06, "valence_top_at": "Γ", "conduction_bottom_at": "near k = (0.44, 0.97, 0.19)", "valence_spin_splitting_meV": 0, "valence_spin_splitting_coefficient_α_eV_Å": "under 0.05", "conduction_spin_splitting_meV": 0}, "ground_state": {"method": "r²SCAN+rVV10", "program": "dft", "energy_above_hull_meV_per_atom": 280, "magnetic_order": "none"}, "notes_on_the_results": {"notes": ["Without the coupling, neither edge is a threefold level that lies clear of the other bands, so no split-off energy is given.", "Spins at the valence edge: the band's two branches lie within 1 meV of each other. Near Γ they have no splitting that is linear in k, or one with a coefficient under 0.05 eV Å.", "Spins at the conduction edge: the band's two branches lie within 1 meV of each other. The edge is a valley away from the k-points at which time reversal makes them meet, so it has no linear coefficient."]}, "run_times": {"this_property": ["r²SCAN single point, 2 runs (50 atoms): 8 s (20 k-points) and 20 s (108 k-points) on 16 vCPUs (AMD EPYC).", "r²SCAN single point with band energies, 2 runs (50 atoms, 20 k-points): 20 s (bands at 23 k-points) and 30 s (bands at 60 k-points) on 16 vCPUs (AMD EPYC).", "r²SCAN+SOC single point with band energies (50 atoms, 20 k-points, with a search for the band edges over many further k-points): 78 s on 16 vCPUs (AMD EPYC).", "Together these used 42 vCPU-minutes."]}}